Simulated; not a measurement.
{"formula": "Sr2RuO4", "space_group": "I4/mmm", "property": "the elastic constants, and the bulk, shear and Young's moduli", "method": {"name": "small strains, starting from the crystal as relaxed in MS2", "program": "VASP 6.6.1", "run_in": "MS2", "as_run": ["VASP strained the relaxed crystal, in MS2."], "in_general": "The cell is strained slightly along each independent direction, its atoms are relaxed, and the elastic constants are read from the stresses, in the ground state's own method and magnetic order. The moduli are Hill's means for a dense polycrystal at 0 K. They say how a perfect crystal gives at first, and nothing of when it yields or breaks. Our DFT code, VASP or ABINIT gives the forces and stresses, and our own scripts fit the constants to them. Outside our DFT code they also relax the atoms, and they correct VASP's stress for its cutoff.", "caveats": ["The ground state's runs didn't search the filling of the open d or f shell, so a state of lower energy, perhaps with a gap, may have been missed.", "In our tests on magnetic metals, MS2's runs in VASP on one structure settled in states up to 0.17 eV per atom apart."]}, "notes": ["VASP strained the relaxed crystal, in MS2."], "values": {"bulk_modulus_in_GPa": 146, "shear_modulus_in_GPa": 73, "Young's_modulus_in_GPa": 188}, "structure": {"cell": {"a": 3.891, "c": 12.663}, "sites": [["Sr", "4e", 0, 0, 0.3544], ["Ru", "2a", 0, 0, 0], ["O", "4c", 0, 0.5, 0], ["O", "4e", 0, 0, 0.1617]], "relaxed_in": "MS2", "starting_structure": "a measured one from the Crystallography Open Database"}, "notes_on_the_results": {"notes": ["Elastic constants in GPa (atoms relaxed under strains of about 2%, x along a and y in the plane of a and b): C₁₁ = 298, C₁₂ = 61.8, C₁₃ = 88.0, C₃₃ = 247, C₄₄ = 63.9, C₆₆ = 50.6.", "A polycrystal, by Hill's mean: bulk modulus 146 GPa, shear modulus 72.9 GPa, Young's modulus 188 GPa, Poisson's ratio 0.29."]}, "run_times": {"this_calculation": ["The learned potential PET-OMat, finite-difference Hessian to precondition DFT's relaxation, 5 runs (7 atoms): 10 to 13 s each on 4 vCPUs (AMD EPYC), summing to 57 s.", "VASP, MS2 relaxation in a fixed cell for the elastic constants, 5 runs (7 atoms, 17×17×17 k-mesh, spin-polarised): from 8.3 min (2 steps) to 86 min (3 steps) on 32 vCPUs, summing to 3.7 h.", "Together these used 119 vCPU-hours."]}}